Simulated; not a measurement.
{"formula": "Sc2MgAl", "space_group": "P4/mmm", "property": "Bader charges", "method": {"name": "r²SCAN, with Bader's analysis of the density", "program": "our DFT code", "known_error": "In our tests on over 100 crystals, our DFT code's and VASP's mean charges of an element differed by 0.01 e in the median, and by about 0.3 e at most, in perchlorates, where our DFT code's match a calculation with all the electrons."}, "notes": ["A Bader charge is not an oxidation state: in a salt it's usually smaller, and in an alloy it also counts how the atoms share the space.", "Our own script averages the atoms' charges, and gives any maximum of the density on a bond between two like atoms of a non-metal or metalloid to those atoms.", "Electrons between the atoms, as in an electride, count as an atom's unless the density has a maximum there."], "caution": "Some of these results are doubtful; see the notes after them.", "values": {"mean_charges_e": {"Sc": 1.17, "Mg": null, "Al": -2.05}, "mean_basin_volumes_Å3": {"Sc": 14.8, "Mg": 19.2, "Al": 33.1}, "electrons_outside_the_atoms_per_formula_unit": null}, "structure": {"cell": {"a": 3.463, "c": 7.031}, "sites": [["Sc", "2g", 0, 0, 0.2636], ["Mg", "1c", 0.5, 0.5, 0], ["Al", "1d", 0.5, 0.5, 0.5]], "relaxed_in": "r²SCAN", "starting_structure": "a calculated one from the Alexandria database"}, "ground_state": {"method": "r²SCAN", "program": "our DFT code", "energy_above_hull_meV_per_atom": 27, "magnetic_order": "none"}, "notes_on_the_results": {"notes": ["The density has maxima away from the nuclei, whose 0.28 electrons per formula unit belong to no atom.", "Some are so faint that a small change of the density could remove them. Mg has −0.01 e with them and about −0.29 without, so its charge is not settled.", "The basins leave out 3% of the cell, where the density is under 0.001 electrons per bohr³ or belongs to no atom.", "The remaining notes are on the crystal's structure and ground state.", "The crystal lies 27 meV per atom above another structure of this formula, one from the Materials Project in space group Fm-3m."]}, "run_times": {"this_property": ["Our DFT code, r²SCAN single point with Bader charges (4 atoms, 2,560 k-points): 21 s on 4 vCPUs (Intel Xeon)."]}}